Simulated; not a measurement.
{"material": "amorphous Zn₅₆Si₃₀Sn₁₄ oxide", "nominal_atomic_percent": {"O": 59.02, "Si": 12.3, "Sn": 5.74, "Zn": 22.95}, "how_its_cells_were_made": "The learned potential PET-MAD-S 1.6 cooled 6 melts of about 100 atoms (starting temperature 3300 to 4000 K) at 72 to 89 K/ps, with its pressure corrected to DFT's, to 45% of their starting temperature, and then to 300 K in a few ps. VASP, in r²SCAN+rVV10 without spin, then relaxed each glass's atoms and volume at 0 K. Springs kept the hot anions from pairing. So fast a quench leaves more disorder than a real glass has, and the composition may really crystallise or unmix.", "cell": "Number 6 of 6. One cell's values scatter about the glass's.", "atoms_in_the_cell": {"O": 59, "Si": 13, "Sn": 5, "Zn": 23}, "structure": {"method": "A learned potential's quench, last relaxed in r²SCAN+rVV10 by our DFT code.", "cubic_cell_side_angstrom": 10.958, "positions_angstrom": {"O": [[7.37, 0.45, 0.6], [8.43, 5.92, 8.46], [2.41, 6.52, 10.52], [6.04, 10.13, 7.31], [0.87, 6.27, 3.79], [2.86, 0.51, 10.25], [0.09, 2.0, 2.19], [2.37, 8.22, 1.8], [4.04, 8.58, 6.34], [4.93, 6.78, 4.18], [9.24, 9.01, 7.78], [1.62, 10.86, 2.12], [10.56, 7.36, 1.55], [8.92, 2.49, 4.04], [9.59, 4.0, 7.02], [4.03, 4.46, 3.06], [8.47, 5.91, 0.57], [8.78, 2.52, 1.37], [1.52, 7.28, 8.08], [8.53, 7.44, 3.85], [1.09, 2.44, 10.0], [7.21, 9.57, 9.61], [10.83, 1.63, 7.44], [0.76, 9.77, 7.05], [7.48, 10.68, 3.7], [3.7, 9.26, 8.96], [5.51, 5.65, 9.97], [3.58, 3.01, 10.86], [1.48, 4.71, 1.82], [6.75, 2.94, 10.79], [1.08, 3.68, 4.33], [0.41, 5.2, 9.29], [6.19, 7.5, 7.81], [4.36, 10.3, 3.54], [1.37, 3.65, 6.96], [2.76, 2.11, 2.92], [6.34, 1.96, 5.08], [10.63, 9.05, 3.93], [10.06, 4.42, 2.78], [9.83, 10.24, 1.64], [9.91, 6.61, 6.34], [3.88, 3.63, 6.15], [7.99, 8.4, 1.45], [9.46, 3.22, 9.75], [9.43, 0.05, 5.86], [9.32, 8.11, 10.31], [0.95, 0.98, 4.51], [7.52, 5.39, 6.07], [9.96, 0.18, 9.88], [6.43, 8.49, 5.42], [2.98, 5.06, 8.38], [3.22, 2.43, 8.38], [5.3, 0.42, 9.48], [7.75, 0.88, 8.29], [6.3, 2.15, 2.34], [6.17, 3.63, 8.17], [6.58, 5.15, 3.34], [4.42, 9.59, 0.42], [5.05, 6.48, 1.55]], "Si": [[4.08, 10.38, 10.0], [0.65, 4.8, 3.23], [5.59, 8.65, 6.84], [1.84, 6.06, 9.08], [2.9, 3.73, 7.44], [9.15, 7.38, 0.8], [5.02, 5.69, 2.96], [1.39, 1.24, 2.97], [8.94, 5.47, 6.94], [6.58, 10.77, 8.69], [9.7, 2.84, 2.68], [2.68, 2.06, 9.89], [7.23, 1.98, 1.03]], "Sn": [[8.76, 9.36, 3.16], [8.66, 10.02, 0.01], [0.0, 3.35, 8.42], [9.85, 10.89, 7.81], [6.96, 6.71, 4.72]], "Zn": [[7.69, 2.69, 9.05], [8.01, 0.95, 5.14], [3.77, 7.69, 0.36], [3.01, 3.57, 1.61], [3.33, 9.97, 1.99], [5.69, 2.86, 6.56], [5.14, 3.77, 10.01], [6.57, 6.0, 0.47], [10.8, 7.98, 7.5], [10.42, 1.75, 0.03], [5.74, 0.58, 3.4], [0.62, 9.15, 2.08], [9.42, 5.16, 10.03], [2.5, 8.99, 7.54], [0.21, 2.44, 5.63], [0.24, 10.32, 5.26], [7.97, 7.94, 8.69], [1.43, 6.59, 1.34], [7.01, 3.29, 3.8], [6.26, 5.62, 8.22], [4.46, 8.69, 4.42], [10.39, 7.15, 4.52], [3.03, 3.41, 4.42]]}}, "density": {"method": "The volume that VASP's r²SCAN+rVV10 gave after the learned potential's quench.", "known_error": "It was 4% from the measured density (root mean square) in 45 oxide glasses and dense films.", "g_per_cm3": 4.3}, "thermal_conductivity": {"method": "Calculated by the harmonic theory of Allen and Feldman, in r²SCAN+rVV10 without spin, by our plane-wave PAW DFT code. That relaxed the cell's atoms again at its volume, to 0.003 eV/Å, and found its force constants by perturbation theory, at 500 eV and Γ. They were interpolated to 4×4×4 wavevectors, with the long-ranged forces of the Born charges. A mode's diffusivity sums its couplings to the others by the heat flux, and we gave that sum's delta function a Gaussian's standard deviation of 1.2 meV, which is four spacings of the lower half of the modes. The modes have Bose–Einstein statistics, and the structure is frozen at every temperature. Anharmonicity, the long free paths of sound waves, any electrons' heat and a film's interfaces are left out.", "known_error": "It usually reads low, and it failed its check on films. For about 55 bulk oxide glasses at room temperature, it gave a median 0.8 of the measured value, and 0.65 to 1.1 for eight in ten. About a quarter of those were measured as diffusivities, which we multiplied by our own heat capacities. For 19 oxide and nitride films the median was 0.8 too, but that range was 0.5 to 1.6, and it predicted the changes between one laboratory's films no better than assuming none. In–Zn and In–Ga–Zn oxides read 0.45 to 0.75, and no oxide of Hf or Zr could be checked. Other temperatures are nearly unchecked, and the cold values can be much lower still, as Si₃N₄'s was at 100 K.", "at_300_k_w_per_m_k": 0.587, "along_x_y_and_z_at_300_k_w_per_m_k": [0.521, 0.633, 0.608], "by_temperature_w_per_m_k": {"100 K": 0.359, "150 K": 0.454, "200 K": 0.515, "250 K": 0.557, "300 K": 0.587, "400 K": 0.626, "500 K": 0.649, "600 K": 0.664}}, "dielectric_response": {"method": "Perturbation theory in r²SCAN+rVV10 by our DFT code, on a shifted 2×2×2 mesh, with the ions' part from the harmonic modes at Γ. One soft mode can dominate that part in a cell.", "known_error": "These weren't themselves checked against measurements. In 356 oxide cells both constants were a median 2% above those of a method in VASP, whose static constant erred by about 25% against measured oxides. That one was 1.6 to 1.8 times too high for five of nine films with much La or Zr, and only 0.4 to 0.6 of the four highest measured constants, those of Nb₂O₅, SrTa₂O₆, LaLuO₃ and a bismuth borate.", "electronic_dielectric_constant": 3.11, "static_dielectric_constant": 8.43, "mean_born_charges_e": {"O": -1.81, "Si": 3.16, "Sn": 3.68, "Zn": 2.07}}, "run_times": ["r²SCAN+rVV10 relaxation, perturbation theory with a field and Allen–Feldman sums in our DFT code (100 atoms): 494 s on 16 vCPUs (AMD EPYC)."]}